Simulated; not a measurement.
{"formula": "Ba3SrAg", "space_group": "Cm", "property": "magnetic ground state among collinear orders", "method": {"name": "r²SCAN", "program": "dft", "known_error": "On metals with no moment on V to Ni or in an f shell in our tests, it told rightly whether a magnet has a net moment or is an antiferromagnet in 4 of 7, gave moments to 7 of 18 that have no magnetic order, and made weak magnets' moments several times too large. Its competing phases and elements may have used any of our builds. Put on one zero, their energies agreed within 0.13 meV per atom in nine of ten, but about one magnetic run in fifty ended in another state."}, "notes": ["The moments are spins alone, and a site's is that within a sphere whose radius is about 0.4 of its atom's shortest bond.", "A label such as Ba1 counts that element's sites, in the structure's order.", "r²SCAN can give a metal moments that are too large, or that the real one lacks, and can choose the wrong order."], "caution": "Some of these results are doubtful; see the notes after them.", "structure": {"cell": {"a": 15.148, "b": 4.666, "c": 15.385, "beta": 110.03}, "sites": [["Ba", "2a", 0, 0, 0], ["Ba", "2a", 0.0167, 0, 0.3778], ["Ba", "2a", 0.2182, 0, 0.8578], ["Ba", "2a", 0.3359, 0, 0.14], ["Ba", "2a", 0.667, 0, 0.2424], ["Ba", "2a", 0.6813, 0, 0.6097], ["Sr", "2a", 0.3478, 0, 0.4776], ["Sr", "2a", 0.4625, 0, 0.7507], ["Ag", "2a", 0.0059, 0, 0.6128], ["Ag", "2a", 0.6686, 0, 0.9998]], "relaxed_in": "r²SCAN", "starting_structure": "a calculated one from the Alexandria database"}, "values": {"magnetic_order": "ferromagnetic", "kind_of_order_is_decided_in_this_method": true, "net_moment_μB_per_formula_unit": 0.3, "magnetisation_T": 0.014, "site_moments_μB": {"Ba1": 0.05, "Ba2": 0.04, "Ba4": 0.04, "Ba5": 0.05, "Ba6": 0.03}, "spin_polarisation_at_fermi_level_percent": -1, "list_of_orders": [{"order": "parallel spins", "energy_meV_per_magnetic_atom": 0}, {"order": "parallel spins with another filling of the orbitals", "energy_meV_per_magnetic_atom": 10.5}, {"order": "no moments", "energy_meV_per_magnetic_atom": 55}]}, "ground_state": {"method": "r²SCAN", "program": "dft", "energy_above_hull_meV_per_atom": 16}, "notes_on_the_results": {"notes": ["By their coarse meshes of k-points, the list's energies can be several meV off.", "The polarisation is averaged over about 0.1 eV, and is negative since it favours the minority spin.", "This is the lowest state found from ten collinear starts. The list's distances and energies, per magnetic atom, are from rougher runs with fewer k-points, on the structure relaxed from parallel spins. With the two compared states relaxed and with the full k-points, the best other state lies 51 meV per magnetic atom higher. The list leaves out further states, from +10.5 up. The atoms that count as magnetic here are 5/6 of the Ba."]}}